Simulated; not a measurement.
{"formula": "Sc3Ni3Al", "space_group": "Cmcm", "property": "relaxed structure and formation energy", "method": {"name": "r²SCAN", "program": "dft", "known_error": "On alloys and other crystals with few anions or none in our tests, it missed measured formation enthalpies by 0.05 eV per atom and volumes by 1.5% on average. Its competing phases and elements may have used any of our builds. Put on one zero, their energies agreed within 0.13 meV per atom in nine of ten, but about one magnetic run in fifty ended in another state."}, "notes": ["A learned potential took the relaxation's first steps, and DFT finished it. No distortion of lower symmetry was looked for, except any that an order of spins or orbitals brings, so the crystal may be unstable against one.", "The hull is built from a list of measured and predicted phases of these elements, in the same method. Most of those were relaxed by a learned potential and then loosely by DFT, which in a few left the potential's cell as it was.", "In our tests the cohesive energies of 22 transition metals missed by 0.4 eV per atom on average, and a compound carries its elements' errors in proportion.", "The states at the Fermi level are averaged over about 0.1 eV.", "A label such as Sc1 counts that element's sites, in the structure's order.", "The formation energy is relative to hcp Sc (ferromagnetic in r²SCAN, unlike the real metal; the moments lower that metal by about 40 meV per Sc atom), ferromagnetic fcc Ni and fcc Al.", "Our list of phases has no other structure of this formula, so none was compared."], "structure": {"cell": {"a": 4.084, "b": 9.132, "c": 12.136}, "sites": [["Sc", "4c", 0, 0.0182, 0.25], ["Sc", "8f", 0, 0.299, 0.1064], ["Ni", "4c", 0, 0.7327, 0.25], ["Ni", "8f", 0, 0.4124, 0.5906], ["Al", "4a", 0, 0, 0]], "relaxed_in": "r²SCAN", "before_relaxation": {"source": "a calculated one from the Alexandria database", "space_group": "Cmcm", "cell": {"a": 4.067, "b": 9.221, "c": 12.305}, "sites": [["Sc", "4c", 0, 0.018, 0.25], ["Sc", "8f", 0, 0.2984, 0.1066], ["Ni", "4c", 0, 0.7343, 0.25], ["Ni", "8f", 0, 0.4123, 0.5907], ["Al", "4a", 0, 0, 0]]}}, "values": {"formation_energy_eV_per_atom": -0.526, "energy_above_hull_meV_per_atom": 29, "cohesive_energy_eV_per_atom": 4.76, "band_gap_eV": 0.0, "states_at_fermi_level_per_eV_per_atom": 0.57, "unenhanced_sommerfeld_coefficient_mJ_per_K2_per_mol_of_atoms": 1.34, "density_g_per_cm3": 4.96, "volume_Å3_per_atom": 16.17, "magnetic_order": "none", "dimensions_of_bonding": 3, "is_polar": false, "nearest_neighbours_Å": {"Ni–Ni": 2.34, "Ni–Al": 2.45, "Sc–Ni": 2.61}, "neighbours": {"Sc1": "7 Ni (1 at 2.61, 2 at 2.83 and 4 at 2.88 Å), 2 Al at 3.04 Å and 6 Sc (2 at 3.10 and 4 at 3.35 Å)", "Sc2": "6 Ni at 2.61 to 2.82 Å, 3 Al (1 at 3.02 and 2 at 3.03 Å) and 6 Sc at 3.10 to 3.48 Å", "Ni1": "2 Ni at 2.34 Å (111° apart) and 7 Sc (1 at 2.61, 4 at 2.75 and 2 at 2.83 Å)", "Ni2": "2 Ni at 2.34 and 2.72 Å, 2 Al at 2.45 Å and 6 Sc at 2.61 to 2.88 Å", "Al": "4 Ni at 2.45 Å and 8 Sc (2 at 3.02, 4 at 3.03 and 2 at 3.04 Å) [distorted icosahedron]"}, "lowest_mixture_of_other_formulas": [{"formula": "Sc2Ni2Al", "space_group": "Immm", "share_of_atoms": 0.714, "formation_energy_eV_per_atom": -0.59, "structure_is_by_analogy": true}, {"formula": "ScNi", "space_group": "Pm-3m", "share_of_atoms": 0.286, "formation_energy_eV_per_atom": -0.466, "structure_is_from": "the Materials Project"}], "energy_above_that_mixture_meV_per_atom": 29}, "notes_on_the_results": {"notes": ["The relaxed crystal is itself among the listed phases, one from Alexandria.", "No lower state came from starting with parallel or opposed spins."]}, "run_times": {"relaxation_and_ground_state": ["The learned potential PET-OMat, first guess at the structure, which DFT may not use (14 atoms): 9 s on 4 vCPUs (Intel Xeon).", "r²SCAN single point, 11 runs: from 11 s (14 atoms, 180 k-points, light settings) to 97 s (28 atoms, 90 k-points, spin-polarised, light settings) on 4 vCPUs, summing to 7.6 min.", "r²SCAN relaxation (14 atoms, 160 k-points, 7 steps): 32 s on 4 vCPUs (AMD EPYC 9R45).", "r²SCAN single point with band energies (14 atoms, 240 k-points, bands at 208 k-points): 67 s on 4 vCPUs (Intel Xeon Platinum 8259CL).", "Together these used 38 vCPU-minutes."]}}